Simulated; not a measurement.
{"formula": "DyNbO4", "space_group": "I4_1/a", "property": "point defect", "of": {"defect": "O vacancy"}, "method": {"name": "DD-RSH-CAM supercell at one k-point, with the atoms held where r²SCAN left them after a search in PBEsol, and corrected for its size", "program": "VASP 6.6.1, with our DFT code for the band gap and the permittivities, and pydefect 0.10.1 for the correction", "known_error": "Seven anion vacancies' levels were 0.2 eV from measured ones on average."}, "notes": ["Charges from +2 to 0 were calculated, in a supercell of 60 atoms whose images lie 9.9 Å apart. There, at one mean-value k-point, away from Γ, VASP relaxed five defect structures with PBEsol, and then, with r²SCAN, the best at each charge that the defect held. A relaxation stops, often at its first step in the second functional, once it is predicted to gain under 4 meV more in the first or 8 meV in the second, and that gain is counted. One that runs out of steps may have up to 50 meV left. The size correction (after Kumagai and Oba) uses a static permittivity of 14 to 21 by axis.", "The remaining notes are on the crystal's structure and ground state.", "Dy is calculated as trivalent, with its 4f electrons held in the core, so their moment and levels are left out. Its PAW file is pslibrary's, regenerated with an added f projector that was set by agreement with VASP.", "The gap in r²SCAN is usually too narrow, but the 4f levels that are left out, above all Pr's and Tb's, can really lie inside a wide gap, and make the real one narrower still."], "caution": "Some of these results are doubtful; see the notes after them.", "structure": {"origin_choice": 2, "cell": {"a": 5.191, "c": 10.965}, "sites": [["Dy", "4a", 0, 0.25, 0.125], ["Nb", "4b", 0, 0.25, 0.625], ["O", "16f", 0.1778, 0.0003, 0.2852]], "relaxed_in": "r²SCAN", "starting_structure": "a calculated one from the Materials Project"}, "values": {"host_band_gap_eV": 6.62, "stable_charges": [2, 1, 0], "further_charges_may_be_stable": true, "transition_levels": [{"charges": "+2/+1", "above_valence_band_eV": 3.9, "below_conduction_band_eV": 2.72}, {"charges": "+1/0", "above_valence_band_eV": 4.82, "below_conduction_band_eV": 1.8}]}, "ground_state": {"method": "r²SCAN", "program": "our DFT code", "energy_above_hull_meV_per_atom": 0, "magnetic_order_without_4f_moments": "none"}, "notes_on_the_results": {"notes": ["VASP then ran DD-RSH-CAM on three of the defect's structures and on the perfect cell, with the atoms held. Those are the states that were stable in r²SCAN or might become so, and the hybrid hasn't tested any other charge. The valence-band top is the perfect cell's highest level, moved by r²SCAN's step from its k-point to the true top, and the gap of 6.6 eV is DD-RSH-CAM's by our DFT code. The 4f electrons of Dy are held in the core, so any band edge, level or trapping that they would bring is left out. DD-RSH-CAM's share of exact exchange falls from 100% at short range to 22% at long range, which is the inverse of the crystal's electronic permittivity, and is half way between at 0.3 Å. Where a band edge is made of d levels whose shell isn't full, DD-RSH-CAM's gap can be far too wide: by 1 to 3 eV in the monoxides from MnO to NiO (Liu et al., 2020, J. Phys.: Condens. Matter 32, 015502). In our tests it is 0.7 eV too wide in TiO₂, whose shell is empty, and in LiCoO₂, whose cobalt has no moment, it is 6.5 eV where HSE06 gives 4.2.", "As the Fermi level rises through the gap, the defect's charge goes from +2 to +1, then 0. (+2/+1) lies 3.90 eV above the valence-band top and 2.72 eV below the conduction-band bottom. (+1/0) lies 4.82 eV above the valence-band top and 1.80 eV below the conduction-band bottom. No negative state was found to be stable in the gap.", "Counting from the valence-band top, the study from r²SCAN's energies, in HSE06's gap of 5.5 eV, has (+2/+1) at 3.23 eV; (+1/0) at 4.02 eV. That puts (+2/+1) 2.23 eV and (+1/0) 1.44 eV below HSE06's conduction-band bottom.", "At a charge of +2, its nearest Nb (at first 1.87 Å away) moves about 0.35 Å outwards. At a charge of +1, with one unpaired electron and 80% of the atoms' spin on one Nb, its nearest Nb (at first 1.87 Å away) moves by under 0.05 Å on average. At a charge of 0, its nearest Nb (at first 1.87 Å away) moves about 0.1 Å inwards.", "At a charge of 0, DD-RSH-CAM leaves a force of 0.9 eV/Å, net of any in the perfect cell, on an atom, so that state might gain up to some tenths of an eV by relaxing.", "No run was made at a negative charge, since the search stops where PBEsol shows no level of the defect's own for more electrons, so such a state isn't ruled out.", "Another form of this crystal is 3 meV per atom lower, so this one may be unstable to a distortion that this supercell can't hold."]}, "run_times": {"this_property": ["Our DFT code, r²SCAN DFPT permittivity and Born charges with their ground state (12 atoms, 75 k-points): 2.4 min on 4 vCPUs (Intel Xeon Platinum 8259CL).", "Our DFT code, RPA@r²SCAN dielectric matrix at one q-point with its ground state (12 atoms, 9 k-points, 1,326 empty bands, 150 eV screening cutoff): 12 s on 16 vCPUs (AMD EPYC).", "Our DFT code, DD-RSH-CAM single point (12 atoms, 32 k-points): 19 s on 16 vCPUs (Intel Xeon).", "Our DFT code, DD-RSH-CAM's screened stand-in single point with band energies (12 atoms, 32 k-points, bands at 3 k-points): 29 s on 16 vCPUs (Intel Xeon).", "Our DFT code, r²SCAN single point (12 atoms, 75 k-points): 5 s on 4 vCPUs (Intel Xeon).", "Our DFT code, HSE06 single point with band energies (12 atoms, 32 k-points, bands at 3 k-points): 28 s on 16 vCPUs (AMD EPYC).", "Our DFT code, r²SCAN single point with band energies (12 atoms, 128 k-points, bands at 4 k-points): 5 s on 4 vCPUs (Intel Xeon).", "Our DFT code, r²SCAN DFPT Γ-point phonons, permittivity and Born charges with their ground state (12 atoms, 75 k-points): 5.8 min on 4 vCPUs (Intel Xeon 6975P-C).", "pydefect, finite-size charge corrections, 8 runs: 2 to 3 s each on 4 vCPUs (AMD EPYC), summing to 18 s.", "Its runs, timed or not, include those on the perfect crystal, and the semilocal search for the defect's structures."]}}